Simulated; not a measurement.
{"formula": "NpAs2", "space_group": "P4/nmm", "property": "Mössbauer parameters", "of": {"nucleus": "237Np"}, "method": {"name": "r²SCAN", "program": "dft", "known_error": "In our tests its isomer shifts missed 6 measured ones by 6 mm/s on average, of a range of 92."}, "notes": ["The parameters are for atoms at rest. They are calculated with harder PAW data than usual. Velocities are for the γ ray of 59.54 keV. The coupling is eQVzz, for the ground level's tabulated quadrupole moment Q of +3886 mb (Stone, IAEA, INDC(NDS)-0833, 2021).", "The isomer shift is against NpAl₂, from the density at the nucleus by a straight line that is fitted to the measured shifts of 6 sites. So few sites, of which only one is in a metal, make the known error itself unsure. The one of Np(VI) was missed by 16 mm/s when it was left out of the fit. We haven't compared this nucleus's calculated couplings with measured ones.", "Spin–orbit coupling is left out, which can move the gradients at and beside Np. In our tests it moved some heavy elements' by next to nothing, and Bi's in Bi₂Se₃ by over half.", "The gradients are those of the magnetic state, whose order, uneven filling of the orbitals or slight distortion can give a site a gradient or an asymmetry that the structure's symmetry forbids.", "The remaining notes are on the crystal's structure and ground state.", "A real form can lie above another if it is made at high pressure or temperature. DFT can also misrank two forms, as r²SCAN puts rutile above anatase, and hcp Co above bcc.", "A partly filled 5f shell has several states in r²SCAN, and a calculation can end in one that is up to 0.1 eV per atom above the lowest, with another gap and another ranking of the magnetic orders. In our tests, r²SCAN's volumes for metals with moments on uranium, plutonium or americium ran from 6% too small to 15% too large.", "The ground state's moments on neptunium are the spins alone, without the orbital moments that spin–orbit coupling brings. The real moments on neptunium, and their order, may be quite different, and in many such metals they vanish.", "DFT can miss strong correlation in the 5f bands of neptunium, so the real states at the Fermi level may be quite different.", "r²SCAN can give a metal moments that are too large, or that the real one lacks, and can choose the wrong order."], "values": {"sites": {"Np": {"isomer_shift_mm_per_s": 4, "quadrupole_coupling_mm_per_s": null}}}, "structure": {"origin_choice": 2, "cell": {"a": 3.997, "c": 8.256}, "sites": [["Np", "2c", 0.25, 0.25, 0.2848], ["As", "2a", 0.75, 0.25, 0], ["As", "2c", 0.25, 0.25, 0.64]], "relaxed_in": "r²SCAN", "starting_structure": "a measured one from the Crystallography Open Database"}, "ground_state": {"method": "r²SCAN", "program": "dft", "energy_above_hull_meV_per_atom": 41, "magnetic_order": "antiferromagnetic"}, "notes_on_the_results": {"notes": ["At Np the calculation gives a quadrupole coupling eQVzz of +29.26 mm/s, from Vzz = +15.0 along c (towards a neighbouring As) and η = 0, with Vzz in 10²¹ V/m².", "No quadrupole coupling is given as a value, since the f shell may be partly filled, and this calculation can't be relied on for which of its orbitals are filled.", "No hyperfine field is given, since at Np it usually comes mostly from the 5f electrons' orbital moment, which needs spin–orbit coupling.", "The remaining notes are on the crystal's structure and ground state.", "The crystal lies 41 meV per atom above another structure of this formula, one built by analogy with a form of NpSb₂, in space group P2_1.", "Spin–orbit coupling takes the ground state's density of states at the Fermi level from 0.39 to 0.54 per eV per atom."]}, "run_times": {"this_property": ["r²SCAN single point with electric field gradients, 2 runs (12 atoms, spin-polarised, 800 eV cutoff): 35 s (324 k-points) and 57 s (726 k-points) on 16 vCPUs (AMD EPYC)."]}}